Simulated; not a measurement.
{"formula": "Rb2Sc2ZrS6", "space_group": "C2/m", "property": "orbital make-up of the electronic states", "method": {"name": "r²SCAN+rVV10, with Löwdin's projections of the states", "program": "our DFT code", "known_error": "In our tests on 61 crystals, our DFT code and VASP agreed within 0.05 eV on a centre and 1 point on a share nine times in ten, but another choice of orbitals often changes a share by 10 to 60% of itself, and typically moves a centre by 0.1 eV, or by 0.3 for an early metal's d and 0.7 for a metal's p."}, "notes": ["Our DFT code projects the states on free atoms' orbitals, made orthogonal by Löwdin's method, and our own script averages over energy, so counts and shares are approximate.", "A shell's centre is the mean energy of the middle 80% of its filled states, over all its element's atoms, and its marks are the means around their 10% and 90% points. Its count includes its share of the bonds, so a formally empty shell has one too.", "Energies are from the valence-band top, and states are counted down to −17 eV. A shell may have gaps between its marks, so its centre is a mean and needn't be a level. Weight in a distant band can pull a mark far out, and the centre too.", "The shares of the highest filled and the lowest empty state are means over any states that are degenerate with them. Those within 0.3 eV can differ, since a flatter band nearby can outweigh that state.", "The rest of the states lies in shells that aren't named, such as most elements' outer s, or in no orbital, as between the atoms. Most metals' empty p shells aren't projected on, so their neighbours' counts and shares take in part of that weight.", "The d shell of Sc is wide enough to take in part of the neighbours' states, so its weight in the filled states can be too high.", "These states are calculated without spin–orbit coupling, which would split Rb 4p.", "The remaining notes are on the crystal's structure and ground state.", "The gap in r²SCAN+rVV10 is typically 20 to 30% too narrow, by our tests."], "structure": {"cell": {"a": 6.486, "b": 11.241, "c": 8.054, "beta": 105.72}, "sites": [["Rb", "4g", 0, 0.1673, 0], ["Sc", "4h", 0, 0.3332, 0.5], ["Zr", "2c", 0, 0, 0.5], ["S", "4i", 0.2706, 0, 0.3171], ["S", "8j", 0.2277, 0.1651, 0.6831]], "relaxed_in": "r²SCAN+rVV10", "starting_structure": "a calculated one from the Alexandria database"}, "values": {"filled_shells": {"Rb 4p": {"electrons_per_atom": 6.0, "centre_eV": -10.48, "lower_mark_eV": -11.1, "upper_mark_eV": -10.3}, "Sc 3d": {"electrons_per_atom": 1.6, "centre_eV": null, "lower_mark_eV": null, "upper_mark_eV": -1.2}, "Zr 4d": {"electrons_per_atom": 2.5, "centre_eV": null, "lower_mark_eV": null, "upper_mark_eV": -1.8}, "S 3p": {"electrons_per_atom": 4.9, "centre_eV": -1.98, "lower_mark_eV": -3.3, "upper_mark_eV": -0.7}}, "shares_within_0.3_eV_of_the_valence_band_top_percent": {"S 3p": 95, "Sc 3d": 2, "Zr 4d": 1, "the rest": 2}, "shares_within_0.3_eV_of_the_conduction_band_bottom_percent": {"Sc 3d": 41, "Zr 4d": 36, "S 3p": 13, "the rest": 10}, "shares_of_the_highest_filled_state_percent": {"S 3p": 99, "the rest": 1}, "shares_of_the_lowest_empty_state_percent": {"Sc 3d": 42, "Zr 4d": 35, "S 3p": 11, "the rest": 12}}, "ground_state": {"method": "r²SCAN+rVV10", "program": "our DFT code", "energy_above_hull_meV_per_atom": 0, "magnetic_order": "none"}, "notes_on_the_results": {"notes": ["Part of Sc 3d lies far down, among the s bands, which pull its lower mark down to −9.0 eV, and can pull its centre too, which comes out at −2.52 eV, so neither is given as a value.", "Part of Zr 4d lies far down, among the s bands, which pull its lower mark down to −9.9 eV, and can pull its centre too, which comes out at −3.18 eV, so neither is given as a value.", "The highest energy at which Rb 4p holds most of the states is −10.10 eV, and the next band begins 6.10 eV above that."]}, "run_times": {"this_property": ["Our DFT code, r²SCAN+rVV10 single point with density of states (11 atoms, 100 k-points, 700-point k-mesh for the density of states): 37 s on 16 vCPUs (Intel Xeon)."]}}